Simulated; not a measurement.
{"formula": "Ga7AlAs8", "space_group": "F-43m", "property": "a dopant's or impurity's charge states, levels and formation energy", "of": {"defect": "Cu on Ga's site", "site": ["Ga", "4a", 0, 0, 0]}, "series": ["Guests on Ga's site in Ga7AlAs8 (F-43m)", "Cu on Ga's site in different crystals"], "results": {"r²SCAN": {"method": {"name": "r²SCAN supercell at one k-point, searched from several starting structures in PBEsol, corrected for its size, and set against HSE06's band edges, with the energies of the states that are stable or nearly so from a larger supercell of 128 atoms at four k-points", "program": "VASP 6.6.1 for the supercells and the alignment of the band edges, and our DFT code for the host's permittivities, gap in HSE06 and competing phases, with our own scripts for the search, the relaxations and the size correction", "known_error": "As it's run here, against 45 measured levels of 3d metals on a site (19 in Si or Ge), this method was 0.21 eV off on average, or 17% of the gap (101% at worst), and mostly too high, where guessing mid-gap is 24% off. Any that it didn't find in the gap (8) count as at its edge. That missed our pass mark, since it often mistook the change from one guest to another. As it's run here, 30 levels of 3d metals were 0.19 eV from measured ones on average, or 22% of their mean depth, and mostly too high. Any that it didn't find in the gap (1) count as at its edge. The tests of the method as it's run here weren't blind: the calculation, and our rules for which values count, were refined after results on those cases had been seen, though nothing was fitted to them. With earlier builds and no larger supercell, a blind test passed our mark on 28 levels of Ti to Cu, nearly all in tetrahedral semiconductors, whose depths were 0.18 eV from measured ones on average (21% of the mean depth), though both in gaps of over 3.5 eV were 0.8 eV too high. Formation energies were checked only for 8 interstitial 3d metals in Si, and were 0.43 eV (16%) from measured ones on average, and mostly too low.", "formation_energies": "They are VASP's, all shifted by under 0.01 eV, which is our DFT code's difference from it on single points at a charge of −2, each with its own elements. That is because VASP's PAW files here are lighter."}, "values": {"host_band_gap_in_HSE06_eV": 1.48, "stable_charges": [0, -1, -2], "transition_levels": [{"charges": "0/-1", "above_valence_band_eV": 0.14, "below_conduction_band_eV": 1.34, "kind": "probably a shallow acceptor"}, {"charges": "-1/-2", "above_valence_band_eV": 0.61, "below_conduction_band_eV": 0.87}], "formation_energy_with_fermi_level_at_valence_band_top_eV": {"0": 1.51, "-1": 1.65, "-2": 2.26}, "formation_energy_with_fermi_level_in_mid_gap_eV": 0.78, "growth_for_these_energies": {"favours_the_defect": "most", "chemical_potentials_from_elements_at_0_K_eV": {"Cu": 0.0, "Ga": -0.9}, "in_equilibrium_with": ["elemental Cu", "solid CuAs₁₀ (structure by analogy)", "solid GaAs from the Materials Project"]}, "unpaired_electrons": {"0": 2, "-1": 1, "-2": 0}}, "bader_charges": {"method": "Bader's partition of r²SCAN's density in our DFT code, on VASP's structures and spins, in units of e. They are usually much smaller than formal charges.", "by_the_cell's_charge": {"0": {"guest": 0.28, "atom_that_it_replaces": 0.77, "nearest_neighbours": [{"element": "As", "count": 4, "mean_charge": -0.65, "in_the_perfect_crystal": -0.77}]}, "−1": {"guest": 0.26, "atom_that_it_replaces": 0.77, "nearest_neighbours": [{"element": "As", "count": 4, "mean_charge": -0.68, "in_the_perfect_crystal": -0.77}]}, "−2": {"guest": 0.2, "atom_that_it_replaces": 0.77, "nearest_neighbours": [{"element": "As", "count": 4, "mean_charge": -0.7, "in_the_perfect_crystal": -0.77}]}}}, "second_code": {"method": "Our DFT code repeated the stable states in r²SCAN as single points on VASP's structures and spins, with its own PAW files and its own energies of the elements. It then searched each for a lower electronic state, with the spin free and the atoms held. The structures, the band edges, any change in a larger supercell and any hydrogen-like estimate are taken from the first calculation, so those aren't checked.", "levels_above_valence_band": {"(0/−1)": {"VASP_eV": 0.14, "dft_eV": 0.14, "difference_as_percent_of_the_gap": -0.1}, "(−1/−2)": {"VASP_eV": 0.61, "dft_eV": 0.61, "difference_as_percent_of_the_gap": 0.0}}, "formation_energy_from_the_elements_in_mid_gap": {"VASP_eV": 1.68, "dft_eV": 1.67, "difference_as_percent": -0.1}, "search_by_charge": {"0": "It found no state more than 0.05 eV lower.", "−1": "It found no state more than 0.05 eV lower.", "−2": "It found no state more than 0.05 eV lower."}}}, "HSE06": {"method": {"name": "HSE06 supercell at one k-point, with the atoms relaxed from where r²SCAN left them after a search in PBEsol, and corrected for its size, with r²SCAN's changes of energy in a larger supercell of 128 atoms at four k-points", "program": "Our DFT code, after the semilocal runs in VASP 6.6.1, with our own scripts for the search, the relaxations and the size correction", "known_error": "As it's run here, against 45 measured levels of 3d metals on a site (19 in Si or Ge), this method was 0.18 eV off on average, or 16% of the gap (101% at worst), where guessing mid-gap is 24% off. Any that it didn't find in the gap (7) count as at its edge. That missed our pass mark, since it often mistook the change from one guest to another. As it's run here, 30 levels of 3d metals were 0.18 eV from measured ones on average, or 21% of their mean depth. Any that it didn't find in the gap (5) count as at its edge. The tests of the method as it's run here weren't blind: the calculation, and our rules for which values count, were refined after results on those cases had been seen, though nothing was fitted to them."}, "values": {"host_band_gap_eV": 1.48, "stable_charges": [0, -1, -2], "further_charges_may_be_stable": true, "transition_levels": [{"charges": "0/-1", "above_valence_band_eV": 0.2, "below_conduction_band_eV": 1.28, "doubt": "Its hole may be widely spread, which in so small a cell makes it too deep"}, {"charges": "-1/-2", "above_valence_band_eV": 0.69, "below_conduction_band_eV": 0.79, "doubt": "Its hole may be widely spread, which in so small a cell makes it too deep"}]}}, "DD-RSH-CAM": {"method": {"name": "DD-RSH-CAM supercell at one k-point, with the atoms relaxed from where r²SCAN left them after a search in PBEsol, and corrected for its size, with r²SCAN's changes of energy in a larger supercell of 128 atoms at four k-points", "program": "Our DFT code, after the semilocal runs in VASP 6.6.1, with our own scripts for the search, the relaxations and the size correction", "known_error": "As it's run here, against 42 measured levels of 3d metals on a site (19 in Si or Ge), this method was 0.23 eV off on average, or 19% of the gap (89% at worst), where guessing mid-gap is 24% off. Any that it didn't find in the gap (7) count as at its edge. That missed our pass mark, since it often mistook the change from one guest to another. It gave no value for 3 more. As it's run here, 27 levels of 3d metals were 0.44 eV from measured ones on average, or 51% of their mean depth. We count that as a miss. Any that it didn't find in the gap (7) count as at its edge. It gave no value for 3 more, which may be the harder ones. The tests of the method as it's run here weren't blind: the calculation, and our rules for which values count, were refined after results on those cases had been seen, though nothing was fitted to them."}, "values": {"host_band_gap_eV": 1.71, "stable_charges": null, "transition_levels": [{"charges": "-1/-2", "above_valence_band_eV": 0.96, "below_conduction_band_eV": 0.75}]}}}, "formation_energy_from_the_elements_in_mid_gap": {"about": "The guest comes from its element at 0 K, and any atom that it replaces returns to its own, so no compound limits their chemical potentials. The Fermi level is in the middle of HSE06's gap, and each method has its own lowest charge there. The elements have r²SCAN's structures and magnetic orders in each method, but for weak moments and moves worth under 0.05 eV, and any change that r²SCAN found in a larger supercell is added in each. Unless it's noted otherwise, the r²SCAN and rev-vdW-DF2 values are VASP's, shifted by our DFT code's difference from it on single points in r²SCAN. The HSE06 value comes from the same code and supercells as its levels, with no dispersion forces. The rev-vdW-DF2 value comes from single points in VASP on r²SCAN's structures and spins, at each charge within 0.5 eV of the lowest in r²SCAN. HSE06's and rev-vdW-DF2's formation energies haven't been checked against measurements.", "r²SCAN": {"program": "VASP, shifted towards our DFT code", "charge": -2, "energy_eV": 1.67}, "HSE06": {"program": "our DFT code", "charge": -2, "energy_eV": 1.71, "by_charge_with_fermi_level_at_valence_band_top_eV": {"0": 2.3, "−1": 2.5, "−2": 3.19}}, "rev-vdW-DF2": {"program": "VASP, shifted towards our DFT code", "charge": -2, "energy_eV": 1.39}, "agreement": {"on_the_sign": "they agree", "spread_eV": 0.32, "spread_as_percent_of_the_mean_size": 20}}, "explaining_quantities": {"about": "These are for the first supercell, and the charges that came out stable, except those whose energy is only an estimate. Each functional relaxes from the last one's structure, and stops once it's predicted to gain under 8 meV more (16 in r²SCAN, after its first step), so distances may be a few hundredths of an Å off its own minimum, or still the last one's. One k-point can split bonds that should be equal, by as much as 6% for a soft centre in a narrow gap, and so a splitting of that size doesn't show a real distortion. A guest's move off its site may be false too. Orbitals are Kohn–Sham ones at the supercell's one k-point, which misses the band edges, and count from that functional's own valence-band top with no correction for the cell's charge, so they aren't transition levels. The nearest atoms needn't all be bonded.", "host_band_edges_on_r²SCAN's_structure_with_the_mean_potentials_aligned": {"r²SCAN": {"valence_band_top_eV": 0.0, "conduction_band_bottom_eV": 1.06}, "HSE06": {"valence_band_top_eV": -0.17, "conduction_band_bottom_eV": 1.31}}, "host_static_permittivity_in_r²SCAN_principal_values": [13.1, 13.1, 13.1], "r²SCAN": {"moments_and_shares": "within VASP's atomic spheres", "nearest_atoms_of_the_replaced_atom_Å": {"As": [2.45, 2.46, 2.46, 2.46]}, "by_charge": {"0": {"nearest_atoms_Å": {"As": [2.35, 2.38, 2.38, 2.39]}, "guest_off_its_site_Å": 0.0, "largest_move_of_a_host_atom_Å": 0.1, "the_cell's_moment_μB": 2, "moment_on_the_guest_μB": 0.28, "highest_filled_orbital": {"eV": 0.0, "percent_on_the_guest": 11}, "lowest_empty_orbital": {"eV": 0.22, "percent_on_the_guest": 22}}, "-1": {"nearest_atoms_Å": {"As": [2.36, 2.36, 2.36, 2.39]}, "guest_off_its_site_Å": 0.03, "largest_move_of_a_host_atom_Å": 0.12, "the_cell's_moment_μB": 1, "moment_on_the_guest_μB": 0.18, "highest_filled_orbital": {"eV": 0.16, "percent_on_the_guest": 23}, "lowest_empty_orbital": {"eV": 0.32, "percent_on_the_guest": 27}}, "-2": {"nearest_atoms_Å": {"As": [2.34, 2.36, 2.36, 2.36]}, "guest_off_its_site_Å": 0.02, "largest_move_of_a_host_atom_Å": 0.13, "the_cell's_moment_μB": 0, "highest_filled_orbital": {"eV": 0.32, "percent_on_the_guest": 32}, "lowest_empty_orbital": {"eV": 1.66, "percent_on_the_guest": 1}}}}, "HSE06": {"moments_and_shares": "Hirshfeld's and Voronoi's, in our DFT code", "nearest_atoms_of_the_replaced_atom_Å": {"As": [2.45, 2.46, 2.46, 2.46]}, "by_charge": {"+1": {"is_settled": false, "nearest_atoms_Å": {"As": [2.35, 2.39, 2.39, 2.41]}, "guest_off_its_site_Å": 0.01, "largest_move_of_a_host_atom_Å": 0.1, "the_cell's_moment_μB": 1, "moment_on_the_guest_μB": 0.17, "highest_filled_orbital": {"eV": -0.09, "percent_on_the_guest": 5}, "lowest_empty_orbital": {"eV": 0.21, "percent_on_the_guest": 8}}, "0": {"nearest_atoms_Å": {"As": [2.36, 2.4, 2.4, 2.4]}, "guest_off_its_site_Å": 0.01, "largest_move_of_a_host_atom_Å": 0.09, "the_cell's_moment_μB": 2, "moment_on_the_guest_μB": 0.31, "highest_filled_orbital": {"eV": -0.08, "percent_on_the_guest": 5}, "lowest_empty_orbital": {"eV": 0.45, "percent_on_the_guest": 16}}, "-1": {"nearest_atoms_Å": {"As": [2.37, 2.37, 2.37, 2.41]}, "guest_off_its_site_Å": 0.03, "largest_move_of_a_host_atom_Å": 0.1, "the_cell's_moment_μB": 1, "moment_on_the_guest_μB": 0.22, "highest_filled_orbital": {"eV": 0.06, "percent_on_the_guest": 10}, "lowest_empty_orbital": {"eV": 0.6, "percent_on_the_guest": 21}}, "-2": {"nearest_atoms_Å": {"As": [2.36, 2.37, 2.37, 2.37]}, "guest_off_its_site_Å": 0.01, "largest_move_of_a_host_atom_Å": 0.11, "the_cell's_moment_μB": 0, "highest_filled_orbital": {"eV": 0.2, "percent_on_the_guest": 15}, "lowest_empty_orbital": {"eV": 2.08, "percent_on_the_guest": 1}}}}, "DD-RSH-CAM": {"moments_and_shares": "Hirshfeld's and Voronoi's, in our DFT code", "nearest_atoms_of_the_replaced_atom_Å": {"As": [2.46, 2.46, 2.46, 2.46]}, "by_charge": {"+1": {"is_settled": false, "nearest_atoms_Å": {"As": [2.35, 2.4, 2.4, 2.42]}, "guest_off_its_site_Å": 0.01, "largest_move_of_a_host_atom_Å": 0.11, "the_cell's_moment_μB": 1, "moment_on_the_guest_μB": 0.16, "highest_filled_orbital": {"eV": -0.1, "percent_on_the_guest": 4}, "lowest_empty_orbital": {"eV": 0.32, "percent_on_the_guest": 6}}, "-1": {"is_settled": false, "nearest_atoms_Å": {"As": [2.42, 2.43, 2.43, 2.46]}, "guest_off_its_site_Å": 0.03, "largest_move_of_a_host_atom_Å": 0.05, "the_cell's_moment_μB": 1, "moment_on_the_guest_μB": 0.82, "highest_filled_orbital": {"eV": -0.11, "percent_on_the_guest": 3}, "lowest_empty_orbital": {"eV": 2.08, "percent_on_the_guest": 51}}, "-2": {"is_settled": false, "nearest_atoms_Å": {"As": [2.37, 2.38, 2.38, 2.38]}, "guest_off_its_site_Å": 0.02, "largest_move_of_a_host_atom_Å": 0.1, "the_cell's_moment_μB": 0, "highest_filled_orbital": {"eV": 0.16, "percent_on_the_guest": 10}, "lowest_empty_orbital": {"eV": 2.2, "percent_on_the_guest": 0}}}}}, "structure": {"host": {"relaxed_in": "r²SCAN", "relaxed_by": "our DFT code", "cell": {"a": 11.34}, "sites": [["Ga", "4a", 0, 0, 0], ["Ga", "24g", 0.0002, 0.25, 0.25], ["Al", "4b", 0.5, 0.5, 0.5], ["As", "16e", 0.3751, 0.3751, 0.3751], ["As", "16e", 0.875, 0.875, 0.875]], "starting_structure": "an ordered model of a disordered alloy, made by putting other elements into a structure from the Materials Project or the Crystallography Open Database and relaxing it with the learned potential PET-OMat"}, "defect_in_r²SCAN": {"supercell_vectors_Å": [[0.0, 11.34, 0.0], [-11.34, 0.0, 0.0], [0.0, 0.0, 11.34]], "the_16_nearest_atoms_from_the_guest_by_charge_Å": {"0": [["As", 1.35, 1.35, -1.36], ["As", -1.38, 1.35, 1.39], ["As", 1.35, -1.38, 1.39], ["As", -1.39, -1.39, -1.36], ["Ga", -2.81, 2.81, -0.01], ["Ga", 2.81, -2.81, -0.01], ["Ga", 0.01, 2.81, 2.81], ["Ga", 2.82, 0.01, 2.81], ["Ga", 0.0, -2.81, -2.82], ["Ga", -2.81, 0.0, -2.82], ["Ga", 2.81, 2.81, -0.05], ["Ga", 2.81, 0.04, -2.82], ["Ga", 0.04, 2.81, -2.82], ["Ga", -2.83, 0.01, 2.82], ["Ga", 0.01, -2.83, 2.82], ["Ga", -2.83, -2.83, -0.02]], "-1": [["As", -1.4, 1.37, 1.31], ["As", 1.35, 1.34, -1.39], ["As", 1.38, -1.41, 1.3], ["As", -1.37, -1.38, -1.39], ["Ga", 2.81, -0.02, 2.75], ["Ga", -0.02, 2.81, 2.76], ["Ga", -2.81, 0.04, 2.77], ["Ga", 0.05, -2.82, 2.77], ["Ga", 2.81, 2.8, -0.08], ["Ga", -2.8, 0.0, -2.83], ["Ga", -2.82, -2.82, -0.06], ["Ga", 0.05, 2.81, -2.84], ["Ga", 0.01, -2.81, -2.84], ["Ga", 2.81, 0.04, -2.84], ["Ga", -2.83, 2.83, -0.01], ["Ga", 2.84, -2.84, -0.01]], "-2": [["As", 1.35, 1.35, -1.35], ["As", -1.35, 1.39, 1.34], ["As", -1.35, -1.35, -1.39], ["As", 1.39, -1.35, 1.34], ["Ga", -2.78, 0.07, 2.78], ["Ga", 0.07, -2.79, 2.78], ["Ga", -2.78, -2.78, -0.07], ["Ga", 2.8, 0.05, -2.81], ["Ga", 0.06, 2.8, -2.81], ["Ga", 2.81, 2.81, -0.06], ["Ga", -0.03, 2.82, 2.8], ["Ga", 2.82, -0.04, 2.8], ["Ga", -2.8, -0.04, -2.82], ["Ga", -2.81, 2.82, 0.03], ["Ga", -0.03, -2.8, -2.82], ["Ga", 2.82, -2.81, 0.03]]}}}, "notes": {"on all the methods": ["Charges from +2 to −4 were calculated, in a supercell of 64 atoms whose images lie 11.3 Å apart. There, at one mean-value k-point, away from Γ, VASP relaxed 82 defect structures with PBEsol, and then, with r²SCAN, the best at each charge that the defect held. A relaxation stops, often at its first step in the second functional, once it is predicted to gain under 4 meV more in the first or 8 meV in the second (16 after its first step), and that gain is counted. One that runs out of steps may have up to 50 meV left. The size correction (after Kumagai and Oba) uses a static permittivity of 13.1. Of the structures in PBEsol, 28 began from random distortions on the reported site, at charges of +2, +1, 0, −1 and −2, and five of these came to no usable end. Where PBEsol left other forms near the best there, the lowest few were relaxed in r²SCAN too. That stage found no clearly lower state that is counted. Each of two sites of Ga had its own search through the charges. The numbers here are for the site Ga1, on which the defect costs least in r²SCAN, to within 0.05 eV, at a charge of 0.", "The levels on the other site are only for information, and are from r²SCAN's energies in the first supercell, counted from HSE06's valence-band top. On Ga2 it costs 0.02 eV more in mid-gap, and has (0/−1) at 0.27 eV; (−1/−2) at 0.59 eV.", "Only the nearest neighbours are listed, so longer bonds may be left out.", "An element's sites are numbered in the order in which the structure lists them.", "Every value leaves out spin–orbit coupling, which in r²SCAN narrows the host's gap by 0.10 eV (10%).", "The host was relaxed with its symmetry kept. On a coarser k-mesh that both codes took, VASP's gap with the supercell's PAW files differs from our DFT code's in HSE06 by −0.015 eV (−1.0%), and in DD-RSH-CAM by −0.066 eV (−3.8%). The conduction-band bottom is set by our DFT code's gap, so depths below it from VASP's cells would change by as much against VASP's own.", "DD-RSH-CAM's share of exact exchange comes from the electronic permittivity in r²SCAN, and wasn't made self-consistent. Fitted to the screening in the random-phase approximation on r²SCAN's bands, its inverse range is 1.20 Å⁻¹.", "The search can still miss a lower structure. In 91 settled defects of a random sample, twelve further random starting structures at each charge that they held lowered the least energy at some Fermi level by over 0.1 eV in 11, in r²SCAN's first supercell. The median of those falls was 0.4 eV (17% of the gap), and the largest 1.9 eV. Counting unstable charges too, 27 of 424 states fell by over 0.1 eV. This record's values include no such further random structures.", "To scale any error here, 0.1 eV is 6.7% of this crystal's gap in HSE06. The tests and other runs of ours that the methods' notes cite mostly used earlier builds of the programs."], "on r²SCAN": ["Aligned by the mean electrostatic potential, HSE06's valence-band top lies 0.17 eV below r²SCAN's, and its conduction-band bottom 0.25 eV above r²SCAN's, whose gap is 1.06 eV with the supercell's settings. Unless it is said below, a deep level stays put while those edges move, so its depth changes by that edge's shift.", "With r²SCAN, VASP also relaxed the states that are stable or nearly so in a larger supercell, of 128 atoms whose images lie 16.0 Å apart, and corrected them likewise. That changed their energies by +0.24 eV at +2, +0.08 eV at +1, +0.11 eV at 0, −0.02 eV at −1 and +0.01 eV at −2. In that cell they and the perfect crystal were last relaxed with four k-points in place of one, which by itself changed their energies by up to 0.01 eV, except that a state with a trapped or a widely spread carrier kept one, and takes that change from a state without it. The results include those changes, while the structures and the relaxation that follows a capture are the first cell's. Any other charge takes the change of the nearest one that was repeated. Counting from the valence-band top, the first cell alone gave (0/−1) at 0.27 eV; (−1/−2) at 0.59 eV. A still larger cell might move (0/−1) by up to as much again, either way.", "At a charge of 0 and −1 the hole has a wide orbital made of the band's own states, so that hole's energy is counted from the valence-band top, and moves with it from r²SCAN to HSE06.", "At a charge of −2, it has 4 As at 2.35 Å, where Ga had 4 As at 2.46 Å. At a charge of −1, with one unpaired electron and 43% of the atoms' spin on one Cu and one As, it has 4 As at 2.36 to 2.39 Å, where Ga had 4 As at 2.46 Å. At a charge of 0, with two unpaired electrons and 49% of the atoms' spin on one Cu and three As, it has 4 As at 2.35 to 2.39 Å, where Ga had 4 As at 2.46 Å.", "These energies put the crystal 2 meV per atom above its competing phases of other formulas, which is within the functional's error, so it is taken as level with them, which narrows the chemical potentials' range or fixes them.", "The following capture's numbers are only for information, and aren't settled, since a carrier has a wide orbital, which so small a cell confines. At a charge of −1 the defect can capture an electron from the conduction-band bottom, which frees 0.87 eV. The atoms then move, by 1.4 amu^½ Å in mass-weighted distance, and give 0.09 eV to phonons, so the emission peaks at 0.78 eV. Of that relaxation, 0.02 eV is the correction for the cell's size, mostly for the ions' polarisation beyond it. The motion and its forces are only those within the cell. They relax too little within the cell for the phonons' energy to be told from noise, but by a classical estimate the band is 0.16 eV wide at half its height at 300 K. As it came, that energy is 24 meV, for a Huang–Rhys factor of 3.6, which is only for information. The two states' parabolas cross 1.7 eV up, which is the classical barrier to capture without light. Any error in HSE06's gap passes into these energies.", "Where Cu has a partly filled d or f shell, its levels are less sure, since r²SCAN misplaces such a shell.", "With the Fermi level at the valence-band top, the formation energy is 1.89 eV at a charge of +2 and 1.51 eV at +1. By these runs those charges are never stable, and in a larger cell the defect may not keep them.", "With the Fermi level less than 0.35 eV below the conduction-band bottom its energy is below zero, so it would form until it had pushed the Fermi level back.", "The level (0/−1) is probably shallow, since nearly all of its depth is the correction for the cell's size.", "The chemical potentials rest on energies at 0 K in r²SCAN, by our DFT code, of the elements, the host and any competing phases, each relaxed within its symmetry and searched for lower magnetic states in small cells. Those phases were picked from lists of known and predicted crystals by earlier calculations and learned potentials' estimates, so one may have been missed. Unmeasured cells that seem to be only the host with a little of the guest weren't counted.", "The potentials depend on a compound of which our lists have no measured structure. If it isn't really so stable, the defect would usually cost less."], "on HSE06": ["Our DFT code then relaxed the perfect cell and five of the defect's structures in HSE06, on the same lattice. The perfect cell's atoms hardly moved. The valence-band top and the gap of 1.48 eV are HSE06's by our DFT code for the crystal's own cell, whose atoms were relaxed likewise, but on a k-mesh and with its symmetry kept. That hardly changed the gap.", "A carrier is widely spread in the hybrid. In so small a cell such a hole's exchange with itself and the size correction tend to make its level too deep, and it may really be shallow. The levels beside a charge of +1 aren't settled.", "A charge of +1 isn't counted, since its last carriers are probably the band's own, which only so small a cell holds near the defect.", "At each structure's end our DFT code searched for a lower electronic state, with the net spin free. The atoms were held in that search, so it can miss a state that is lower only once they have moved. For the states that count it found none more than 0.03 eV lower.", "With r²SCAN, VASP also relaxed the states that are stable or nearly so in a larger supercell, of 128 atoms whose images lie 16.0 Å apart, and corrected them likewise. That changed their energies by +0.24 eV at +2, +0.08 eV at +1, +0.11 eV at 0, −0.02 eV at −1 and +0.01 eV at −2. In that cell they and the perfect crystal were last relaxed with four k-points in place of one, which by itself changed their energies by up to 0.01 eV, except that a state with a trapped or a widely spread carrier kept one, and takes that change from a state without it. HSE06 wasn't run in that cell, and its energies at those charges are given the same changes. A still larger cell might move a level by up to as much again, either way. Any other charge takes the change of the nearest one that was repeated.", "As the Fermi level rises through the gap, the defect's charge seems to go from +1 to 0, then −1, then −2. (+1/0) isn't settled, and came out 0.01 eV above the valence-band top and 1.47 eV below the conduction-band bottom. (0/−1) lies 0.20 eV above the valence-band top and 1.28 eV below the conduction-band bottom. (−1/−2) lies 0.69 eV above the valence-band top and 0.79 eV below the conduction-band bottom.", "Counting from the valence-band top, the study from r²SCAN's energies, in the same gap, has (0/−1) at 0.14 eV; (−1/−2) at 0.62 eV.", "At a charge of −2, it has 4 As at 2.37 Å, where Ga had 4 As at 2.46 Å. At a charge of −1, with one unpaired electron and 42% of the atoms' spin on one Cu and one As, it has 4 As at 2.37 to 2.41 Å, where Ga had 4 As at 2.46 Å. At a charge of 0, with two unpaired electrons and 50% of the atoms' spin on one Cu and three As, it has 4 As at 2.36 to 2.40 Å, where Ga had 4 As at 2.46 Å. At a charge of +1, with one unpaired electron and 50% of the atoms' spin on one Cu and two As, it has 4 As at 2.35 to 2.41 Å, where Ga had 4 As at 2.46 Å.", "The defect's own relaxation in HSE06 gained 0.01 eV at +2, 0.01 eV at +1, 0.01 eV at 0, 0.01 eV at −1 and 0.01 eV at −2. At a charge of +1 and 0 a carrier has a wide orbital, which in so small a cell gains up to 0.09 eV too much by exchange with itself, so it may be bound that much less.", "The following capture's numbers are only for information, and aren't settled, since a carrier has a wide orbital, which so small a cell confines. At a charge of −1 the defect can capture an electron from the conduction-band bottom, which frees 0.79 eV. The atoms then move, by 1.5 amu^½ Å in mass-weighted distance, and give 0.09 eV to phonons, so the emission peaks at 0.70 eV. By the forces that set off that motion, the phonons' mean energy is 25 meV, and so the Huang–Rhys factor is 3.7. That makes the band 0.11 eV wide at half its height in the cold, and 0.17 eV at 300 K. The two states' parabolas cross 1.3 eV up, which is the classical barrier to capture without light. Any error in HSE06's gap passes into these energies.", "Where Cu has a partly filled d or f shell, its levels are less sure, since its starting structures and spins come from semilocal functionals, and a hybrid too can misplace such a shell."], "on DD-RSH-CAM": ["Our DFT code then relaxed the perfect cell and five of the defect's structures in DD-RSH-CAM, on the same lattice. The perfect cell's atoms moved by up to 0.01 Å, which gained 0.00 eV, and the defect's structures were given the same moves beforehand. The valence-band top and the gap of 1.71 eV are DD-RSH-CAM's by our DFT code for the crystal's own cell, whose atoms were relaxed likewise, but on a k-mesh and with its symmetry kept. That hardly changed the gap. DD-RSH-CAM's share of exact exchange falls from 100% at short range to 9% at long range, which is the inverse of the crystal's electronic permittivity, and is half way between at 0.4 Å.", "A carrier is widely spread in the hybrid. In so small a cell such a hole's exchange with itself and the size correction tend to make its level too deep, and it may really be shallow. The levels beside a charge of +1 aren't settled.", "A charge of +1 isn't counted, since its last carriers are probably the band's own, which only so small a cell holds near the defect.", "At each structure's end our DFT code searched for a lower electronic state, with the net spin free. The atoms were held in that search, so it can miss a state that is lower only once they have moved. For the states that count it found none more than 0.03 eV lower.", "With r²SCAN, VASP also relaxed the states that are stable or nearly so in a larger supercell, of 128 atoms whose images lie 16.0 Å apart, and corrected them likewise. That changed their energies by +0.24 eV at +2, +0.08 eV at +1, +0.11 eV at 0, −0.02 eV at −1 and +0.01 eV at −2. In that cell they and the perfect crystal were last relaxed with four k-points in place of one, which by itself changed their energies by up to 0.01 eV, except that a state with a trapped or a widely spread carrier kept one, and takes that change from a state without it. DD-RSH-CAM wasn't run in that cell, and its energies at those charges are given the same changes. A still larger cell might move a level by up to as much again, either way. Any other charge takes the change of the nearest one that was repeated.", "As the Fermi level rises through the gap, the defect's charge seems to go from +1 to −1, then −2. (+1/−1) isn't settled, and came out 0.04 eV above the valence-band top and 1.67 eV below the conduction-band bottom. It takes more than one electron at once, but there the charge 0 lies 0.03 eV higher, so near that a negative U isn't shown. (−1/−2) lies 0.96 eV above the valence-band top and 0.75 eV below the conduction-band bottom.", "Counting from the valence-band top, the study from r²SCAN's energies, in HSE06's gap of 1.5 eV, has (0/−1) at 0.14 eV; (−1/−2) at 0.62 eV. That puts (0/−1) 1.34 eV and (−1/−2) 0.87 eV below HSE06's conduction-band bottom.", "At a charge of −2, it has 4 As at 2.38 Å, where Ga had 4 As at 2.46 Å. At a charge of −1, with one unpaired electron and 82% of the atoms' spin on one Cu, it has 4 As at 2.42 to 2.46 Å, where Ga had 4 As at 2.46 Å. At a charge of +1, with one unpaired electron and 50% of the atoms' spin on two As and one Cu, it has 4 As at 2.35 to 2.42 Å, where Ga had 4 As at 2.46 Å.", "The defect's own relaxation in DD-RSH-CAM gained 0.02 eV at +2, 0.02 eV at +1, 0.02 eV at 0, 0.11 eV at −1 and 0.02 eV at −2. At a charge of +1 a carrier has a wide orbital, which in so small a cell gains up to 0.15 eV too much by exchange with itself, so it may be bound that much less.", "At a charge of −2 the defect can capture a hole from the valence-band top, which frees 0.96 eV. The atoms then move, by 1.9 amu^½ Å in mass-weighted distance, and give 0.17 eV to phonons, so the emission peaks at 0.79 eV. Of that relaxation, 0.03 eV is the correction for the cell's size, mostly for the ions' polarisation beyond it. The motion and its forces are only those within the cell. By the forces that set off that motion, the phonons' mean energy is 23 meV, and so the Huang–Rhys factor is 7.6. That makes the band 0.15 eV wide at half its height in the cold, and 0.23 eV at 300 K. The two states' parabolas cross 0.90 eV up, which is the classical barrier to capture without light. Any error in DD-RSH-CAM's gap passes into these energies. Stiff modes rule the phonons' mean energy, so the Huang–Rhys factor is a lower bound. This isn't the light of a transition within Cu's own d or f shells, which wasn't calculated. This hybrid's light, as it's calculated here, wasn't checked against measurement. This capture's relaxation rests on one k-point in the first supercell, and has no usable check on more. ", "Where Cu has a partly filled d or f shell, its levels are less sure, since its starting structures and spins come from semilocal functionals, and a hybrid too can misplace such a shell."]}, "run_times": ["HSE06 single point, with a search for lower states, in our DFT code, 2 runs (64 atoms): 249 to 328 s each on 8 vCPUs (AMD EPYC, Intel Xeon).", "HSE06 relaxation, with a search for lower states, in our DFT code, 6 runs (64 atoms): 191 to 1,535 s each on 8 vCPUs (AMD EPYC, Intel Xeon).", "HSE06 band edges of the host in our DFT code, 2 runs (16 atoms): 33 s each on 16 vCPUs (AMD EPYC).", "HSE06 relaxation of the host's own cell in our DFT code (16 atoms): 37 s on 16 vCPUs (Intel Xeon).", "DD-RSH-CAM single point, with a search for lower states, in our DFT code, 2 runs (64 atoms): 414 to 3,459 s each on 8 vCPUs (AMD EPYC).", "DD-RSH-CAM relaxation, with a search for lower states, in our DFT code, 6 runs (64 atoms): 244 to 5,422 s each on 8 vCPUs (AMD EPYC, Intel Xeon).", "DD-RSH-CAM band edges of the host in our DFT code, 2 runs (16 atoms): 34 to 36 s each on 16 vCPUs (AMD EPYC).", "DD-RSH-CAM relaxation of the host's own cell in our DFT code (16 atoms): 61 s on 8 vCPUs (AMD EPYC).", "HSE06 single point of a reference in our DFT code, 2 runs (1 to 4 atoms): 14 to 24 s each on 8 vCPUs (AMD EPYC).", "r²SCAN single point, with a search for lower states, in our DFT code, 4 runs (64 atoms): 46 to 169 s each on 8 vCPUs (AMD EPYC, Intel Xeon).", "r²SCAN single point of a reference in our DFT code, 2 runs (1 to 4 atoms): 4 s each on 8 vCPUs (AMD EPYC)."]}